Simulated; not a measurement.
{"formula": "HgCr2S4", "space_group": "Fd-3m", "property": "relaxed structure and ground state", "method": {"name": "PBE0", "program": "dft", "in_general": "The crystal is relaxed with density functional theory in a plane-wave PAW code, using PBE0, a hybrid functional with a quarter of exact exchange, with spin. DFT starts from a learned potential's guess (PET-MAD or PET-OMat) where that lies near the starting structure, and from the starting structure too where the guess goes far. A few collinear magnetic orders are tried wherever a moment survives, and the relaxation keeps the starting symmetry unless such an order lowers it. All this is at 0 K, for perfectly ordered crystals, without zero-point energy, spin–orbit coupling, a Hubbard U or long-range dispersion forces. Here r²SCAN relaxes each crystal first and searches its magnetic orders. PBE0 then relaxes it again on a coarser k-mesh, and its energy is corrected to the usual mesh by the change that r²SCAN shows between the two. In HSE06, where we tested it, that leaves an error of about 2 meV per atom in an insulator, and up to 20 in a metal. Where both functionals give a crystal no moments and a gap of over 0.15 eV, and r²SCAN shows that the coarser mesh displaces its structure, that is corrected in the same way."}, "caution": "Some of these results are doubtful; see the notes after them.", "values": {"volume_Å3_per_atom": 19.42, "density_g_per_cm3": 5.29, "formation_energy_eV_per_atom": -0.87, "band_gap_eV": 1.67, "least_direct_gap_eV": 1.82, "magnetic_order": "ferromagnetic", "net_spin_moment_μB_per_formula_unit": 6.0, "largest_atomic_spin_moment_μB": 2.86}, "structure": {"origin_choice": 2, "cell": {"a": 10.283}, "sites": [["Hg", "8a", 0.125, 0.125, 0.125], ["Cr", "16d", 0.5, 0.5, 0.5], ["S", "32e", 0.2658, 0.2658, 0.2658]], "relaxed_in": "PBE0", "starting_structure": "a calculated one from the Materials Project", "before_relaxation": {"space_group": "Fd-3m", "origin_choice": 2, "cell": {"a": 10.3}, "sites": [["Hg", "8a", 0.125, 0.125, 0.125], ["Cr", "16d", 0.5, 0.5, 0.5], ["S", "32e", 0.2659, 0.2659, 0.2659]]}}, "notes_on_the_results": {"notes": ["Relaxed HgCr₂S₄: space group Fd-3m, 14 atoms in the primitive cell, 19.42 Å³ per atom, 5.29 g/cm³", "Neighbours: Hg has 4 S at 2.51 Å [HgS₄ tetrahedron]. Cr has 6 S at 2.42 Å [CrS₆ octahedron, angles 82 to 98°]. S has 3 Cr at 2.42 Å and 1 Hg at 2.51 Å. The shortest Cr–Cr distance is 3.64 Å.", "Formation energy: −0.870 eV per atom, from bcc Hg (space group Im-3m; PBE0 puts this form 18 meV per atom lower than α-Hg), antiferromagnetic bcc Cr (space group Im-3m) and orthorhombic S₈ (space group Fddd).", "Magnetism: ferromagnetic, with a net moment of 6.00 μB per formula unit (μ₀M = 0.514 T). The moments within atomic spheres, whose radii are about 0.4 of each atom's shortest bond and so grow with it, are Cr 2.86, S −0.09 μB. r²SCAN searched the magnetic orders from six collinear starts, and its best with opposed spins was then relaxed in PBE0 too. In PBE0 that lies 13.4 meV per Cr above parallel spins. In r²SCAN itself, the best order with opposed spins lies 12.2 meV per Cr above parallel spins.", "r²SCAN had relaxed the crystal to 19.49 Å³ per atom.", "In our tests HSE06 gave gaps of over 1 eV to several magnetic chalcogenides of V to Ni that may really be metals. So this one's gap may be false too, and its energy and structure are less sure than usual.", "Band gap (PBE0): 1.67 eV, from the top of the valence bands at Γ in the majority spin to the bottom of the conduction bands at Γ in the other. The least direct gap within one spin is 1.82 eV, at Γ. On this structure r²SCAN's gap is 0.41 eV, from a point near k = (0.22, 0.22, 0) to Γ, and its least direct gap within one spin is 0.49 eV. Here k is in the reciprocal axes of the conventional cell."], "on_the_method": {"caveats": ["In our tests HSE06 gave gaps of over 1 eV to several magnetic chalcogenides of V to Ni that may really be metals. So this one's gap may be false too, and its energy and structure are less sure than usual."]}}, "run_times": {"this_calculation": ["r²SCAN single point, 13 runs: from 4 s (14 atoms, 4×4×4 k-mesh, light settings) to 88 s (28 atoms, 108 k-points, spin-polarised) on 4 vCPUs, summing to 5.2 min.", "r²SCAN single point (28 atoms, 108 k-points, spin-polarised): 22 s on 16 vCPUs (Intel Xeon).", "r²SCAN relaxation, 2 runs (spin-polarised): 15 s (14 atoms, 4×4×4 k-mesh, 5 steps) and 29 s (28 atoms, 25 k-points, 4 steps) on 4 vCPUs.", "PBE0 single point, 2 runs (14 atoms, spin-polarised): 56 s (3×3×3 k-mesh) and 2.0 min (4×4×4 k-mesh) on 16 vCPUs.", "PBE0 single point (28 atoms, 32 k-points, spin-polarised): 93 s on 32 vCPUs (AMD EPYC).", "PBEsol+U single point, 2 runs (spin-polarised): 5 s (14 atoms, 2×2×2 k-mesh) and 8 s (28 atoms, 4 k-points) on 4 vCPUs (AMD EPYC).", "PBE0 single point (14 atoms, 4×4×4 k-mesh, spin-polarised): 67 s on 16 vCPUs (AMD EPYC).", "PBE0 single point (28 atoms, 32 k-points, spin-polarised): 5.1 min on 32 vCPUs (AMD EPYC).", "PBE0 relaxation (14 atoms, 4×4×4 k-mesh, spin-polarised, 4 steps): 5.8 min on 16 vCPUs (Intel Xeon).", "PBE0 relaxation (28 atoms, 32 k-points, spin-polarised, 3 steps): 2.2 min on 32 vCPUs (AMD EPYC).", "r²SCAN single point with band energies (14 atoms, 5×5×5 k-mesh, bands at 33 k-points, spin-polarised): 25 s on 16 vCPUs (Intel Xeon).", "r²SCAN single point with band energies (14 atoms, 5×5×5 k-mesh, bands at 11 k-points, spin-polarised): 16 s on 4 vCPUs (Intel Xeon).", "PBE0 single point with band energies (14 atoms, 3×3×3 k-mesh, bands at 1 k-point, spin-polarised): 47 s on 16 vCPUs (Intel Xeon).", "Together these used 8.2 vCPU-hours."]}}